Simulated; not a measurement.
{"formula": "ScCo3As2", "space_group": "C2/m", "property": "plasma frequency and Fermi velocity", "method": {"name": "r²SCAN", "program": "The DFT code and BoltzTraP2 26.3.1", "known_error": "In our tests on 28 metals, its plasma frequencies missed the measured ones by 13% in the median and were mostly too high, most of all in the magnets Fe and FeSn, at 1.7 and 2.6 times the measured."}, "notes": ["BoltzTraP2 interpolated the bands from 706 irreducible k-points. The sums over the Fermi surface are at 300 K, without spin–orbit coupling. The plasma frequency is Drude's, unscreened. All electrons are taken to have one mean free path λ, which isn't calculated. Correlations that make electrons heavier are left out.", "These are the figures of the magnetic order that is given, and can change much with that order.", "The remaining notes are on the crystal's structure and ground state.", "r²SCAN puts the magnetic metals Cr, Fe and Co too low in energy beside many of their compounds, so one that has been made can seem unstable, most of all where that element is among its competing phases.", "r²SCAN can give a metal moments that are too large, or that the real one lacks, and can choose the wrong order."], "structure": {"cell": {"a": 15.108, "b": 3.685, "c": 9.166, "beta": 107.32}, "sites": [["Sc", "2a", 0, 0, 0], ["Sc", "4i", 0.1567, 0, 0.6954], ["Co", "2d", 0, 0.5, 0.5], ["Co", "4i", 0.0422, 0, 0.3329], ["Co", "4i", 0.2146, 0, 0.3906], ["Co", "4i", 0.3184, 0, 0.0315], ["Co", "4i", 0.3822, 0, 0.7984], ["As", "4i", 0.1962, 0, 0.1332], ["As", "4i", 0.3599, 0, 0.5408], ["As", "4i", 0.459, 0, 0.2149]], "relaxed_in": "r²SCAN", "starting_structure": "a calculated one from the Alexandria database"}, "values": {"plasma_frequency_eV": 2.04, "rms_fermi_velocity_1e5_m_per_s": 1.96, "resistivity_times_mean_free_path_1e-16_ohm_m2": 25.2, "lowest_plasma_frequency_eV": 1.24, "highest_plasma_frequency_eV": 2.51, "resistivity_times_mean_free_path_along_best_axis_1e-16_ohm_m2": 17.2, "resistivity_times_mean_free_path_along_worst_axis_1e-16_ohm_m2": 61.5, "spin_polarisation_of_current_percent": -3}, "ground_state": {"method": "r²SCAN", "program": "dft", "energy_above_hull_meV_per_atom": 105, "magnetic_order": "ferrimagnetic", "kind_of_order_is_decided_in_this_method": false}, "notes_on_the_results": {"notes": ["The plasma frequency is 2.51 eV along b, 2.16 at 9° from a and 1.24 at 9° from the normal to the ab plane, with a root mean square of 2.04.", "The resistivity times λ is 17.2 × 10⁻¹⁶ Ω m² along b, 22.3 at 7° from a and 61.5 at 7° from the normal to the ab plane, with a harmonic mean of 25.2.", "The mean plasma frequency is 1.42 eV for the majority spin and 1.47 eV for the minority spin, which add in squares. In these sums the two spins have 0.37 and 0.20 states per eV and atom, with root-mean-square velocities of 1.69 and 2.38 × 10⁵ m/s. With one relaxation time, the current's spin polarisation is 3%, in favour of the minority spin."]}, "run_times": {"this_property": ["r²SCAN single point with band energies, 6 runs (18 atoms, 480 k-points, spin-polarised): from 80 s (bands at 104 k-points) to 2.2 min (bands at 353 k-points) on 16 vCPUs (AMD EPYC), summing to 11 min.", "BoltzTraP2, band interpolation and Boltzmann transport, 3 runs (18 atoms, 17 bands): from 4 s (104 irreducible k-points) to 5 s (706 irreducible k-points) on 4 vCPUs (AMD EPYC), summing to 14 s.", "Together these used 2.9 vCPU-hours."]}}